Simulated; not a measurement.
{"series": "Reduction of Ge(IV) with n × fluoride, at a net charge of 0, to Ge(II), with no proton", "what_changes": "the number of ligands, n", "about": "These values are gathered from the members' own records, and the series may have further members that aren't given here. A pair of members is compared in the methods that have both. The methods disagree on it if two put it in opposite orders, each by more than any stated margin, and it's otherwise too close to tell if one is within that margin. Signs are counted likewise. A percentage is null where the mean size is within the margin. Agreement between methods doesn't show that they're right.", "quantities": [{"quantity": "standard potential against the hydrogen electrode, in V, with 12 outer waters", "methods_and_checks": ["Single points in def2-TZVPD and SMD water, with any CCSD(T) in a local approximation (DLPNO) and near its basis limit, on B3LYP-D4's structures and vibrations of the lowest forms that a learned potential proposed, at 25 °C. Any CCSD(T) has ωB97M-V's outer waters. All methods share their arrangements, which scatter by about 6 kJ/mol a solute, so small differences between members may be chance. Against 76 potentials that were measured, or follow from measured constants, ωB97M-V's values with 12 outer waters were 0.20 V off on average (34% of their mean size), with a mean error of +0.12. The other methods' average misses were: PBE0-D3(BJ) 0.19, r²SCAN-D4 0.31, CCSD(T) 0.08 (on 12). Between like-charged cases that differ only in the ion or the ligand, the 104 changes were off by 35% of their measured mean size, and 96% of the 83 of 0.2 V or more had the right sign. Within one oxidation state, the 46 changes were off by 14% of their measured mean size, and 100% of the 35 of 0.2 V or more had the right sign. The check of ωB97M-V, whose marks were 0.3 V, 50% and 85%, was passed."], "members": [{"member": "n = 1", "note": "[GeF(OH)₃(H₂O)] + 2 e⁻ ⇌ [GeOF(OH)]²⁻ + 2 H₂O.", "ωB97M-V": -0.9, "PBE0-D3(BJ)": -0.73, "r²SCAN-D4": -0.86, "CCSD(T)": -0.84}, {"member": "n = 2", "note": "[GeF₂(OH)₂(H₂O)₂] + 2 e⁻ ⇌ [GeOF₂]²⁻ + 3 H₂O.", "ωB97M-V": -0.73, "PBE0-D3(BJ)": -0.56, "r²SCAN-D4": -0.71, "CCSD(T)": -0.62}], "agreement": {"margin": 0.05, "all methods": {"on_each_member's_sign": {"agree": 2, "disagree": 0}, "on_each_pair's_order": {"agree": 1, "disagree": 0}}, "PBE0-D3(BJ) against ωB97M-V": {"on_each_member's_sign": {"agree": 2, "disagree": 0}, "on_each_pair's_order": {"agree": 1, "disagree": 0}, "mean_difference": 0.17, "mean_absolute_difference_as_percent_of_the_mean_size": 20.9, "mean_absolute_difference_in_changes_between_members_as_percent_of_their_mean_size": 0.0}, "r²SCAN-D4 against ωB97M-V": {"on_each_member's_sign": {"agree": 2, "disagree": 0}, "on_each_pair's_order": {"agree": 1, "disagree": 0}, "mean_difference": 0.03, "mean_absolute_difference_as_percent_of_the_mean_size": 3.7, "mean_absolute_difference_in_changes_between_members_as_percent_of_their_mean_size": 11.8}, "CCSD(T) against ωB97M-V": {"on_each_member's_sign": {"agree": 2, "disagree": 0}, "on_each_pair's_order": {"agree": 1, "disagree": 0}, "mean_difference": 0.085, "mean_absolute_difference_as_percent_of_the_mean_size": 10.4, "mean_absolute_difference_in_changes_between_members_as_percent_of_their_mean_size": 29.4}}}, {"quantity": "standard potential against the hydrogen electrode, in V, with no outer waters", "methods_and_checks": ["Single points in def2-TZVPD and SMD water, with any CCSD(T) in a local approximation (DLPNO) and near its basis limit, on B3LYP-D4's structures and vibrations of the lowest forms that a learned potential proposed, at 25 °C. Each species' form was chosen by ωB97M-V, allowing for outer waters, and so needn't be its lowest without them, or in another method. Against 76 potentials that were measured, or follow from measured constants, ωB97M-V's values with no outer waters were 0.47 V off on average (83% of their mean size), with a mean error of +0.43. The other methods' average misses were: PBE0-D3(BJ) 0.36, r²SCAN-D4 0.27, LC-ωPBE-D3(BJ) 0.44, CCSD(T) 0.29 (on 12). Between like-charged cases that differ only in the ion or the ligand, the 104 changes were off by 29% of their measured mean size, and 99% of the 83 of 0.2 V or more had the right sign. Within one oxidation state, the 46 changes were off by 18% of their measured mean size, and 100% of the 35 of 0.2 V or more had the right sign. The check of ωB97M-V, whose marks were 0.3 V, 50% and 85%, was missed."], "members": [{"member": "n = 1", "note": "[GeF(OH)₃(H₂O)] + 2 e⁻ ⇌ [GeOF(OH)]²⁻ + 2 H₂O.", "ωB97M-V": -1.03, "PBE0-D3(BJ)": -1.16, "r²SCAN-D4": -1.21, "LC-ωPBE-D3(BJ)": -1.26, "CCSD(T)": -1.07}, {"member": "n = 2", "note": "[GeF₂(OH)₂(H₂O)₂] + 2 e⁻ ⇌ [GeOF₂]²⁻ + 3 H₂O.", "ωB97M-V": -0.73, "PBE0-D3(BJ)": -0.85, "r²SCAN-D4": -0.95, "LC-ωPBE-D3(BJ)": -0.93, "CCSD(T)": -0.72}], "agreement": {"margin": 0.05, "all methods": {"on_each_member's_sign": {"agree": 2, "disagree": 0}, "on_each_pair's_order": {"agree": 1, "disagree": 0}}, "PBE0-D3(BJ) against ωB97M-V": {"on_each_member's_sign": {"agree": 2, "disagree": 0}, "on_each_pair's_order": {"agree": 1, "disagree": 0}, "mean_difference": -0.125, "mean_absolute_difference_as_percent_of_the_mean_size": 14.2, "mean_absolute_difference_in_changes_between_members_as_percent_of_their_mean_size": 3.3}, "r²SCAN-D4 against ωB97M-V": {"on_each_member's_sign": {"agree": 2, "disagree": 0}, "on_each_pair's_order": {"agree": 1, "disagree": 0}, "mean_difference": -0.2, "mean_absolute_difference_as_percent_of_the_mean_size": 22.7, "mean_absolute_difference_in_changes_between_members_as_percent_of_their_mean_size": 13.3}, "LC-ωPBE-D3(BJ) against ωB97M-V": {"on_each_member's_sign": {"agree": 2, "disagree": 0}, "on_each_pair's_order": {"agree": 1, "disagree": 0}, "mean_difference": -0.215, "mean_absolute_difference_as_percent_of_the_mean_size": 24.4, "mean_absolute_difference_in_changes_between_members_as_percent_of_their_mean_size": 10.0}, "CCSD(T) against ωB97M-V": {"on_each_member's_sign": {"agree": 2, "disagree": 0}, "on_each_pair's_order": {"agree": 1, "disagree": 0}, "mean_difference": -0.015, "mean_absolute_difference_as_percent_of_the_mean_size": 2.8, "mean_absolute_difference_in_changes_between_members_as_percent_of_their_mean_size": 16.7}}}]}